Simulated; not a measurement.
{"formula": "SrSnSe2", "space_group": "P2_1/m", "property": "spin–orbit splittings at the band edges", "method": {"name": "r²SCAN with spin–orbit coupling", "program": "dft", "known_error": "In our tests on 11 semiconductors with no atom heavier than tellurium, r²SCAN's split-off energies were typically 5% under the measured ones (in Carrier and Wei, arXiv:cond-mat/0403409), while its gaps are usually too narrow, and its spin splittings have had only one test against measurement (Sakano et al., arXiv:1205.3005)."}, "notes": ["The bands, and so the gap, were made self-consistent with spin–orbit coupling, with no atom moved.", "The crystal has an inversion, which with time reversal keeps every level twofold, so no band's spins are split.", "Coordinates of k are in the reciprocal axes of the conventional cell."], "caution": "The crystal's structure or ground state is in some doubt; see the notes after the results.", "values": {"r²SCAN_gap_without_the_coupling_eV": 0.74, "r²SCAN_gap_with_the_coupling_eV": 0.71, "valence_top_at": "near k = (0.47, 0, −0.5)", "conduction_bottom_at": "near k = (0.45, 0, −0.01)", "valence_spin_splitting_meV": 0, "valence_spin_splitting_coefficient_α_eV_Å": 0, "conduction_spin_splitting_meV": 0, "conduction_spin_splitting_coefficient_α_eV_Å": 0}, "structure": {"cell": {"a": 4.396, "b": 4.315, "c": 12.319, "beta": 90.78}, "sites": [["Sr", "2e", 0.2524, 0.25, 0.1286], ["Sn", "2e", 0.2283, 0.25, 0.6245], ["Se", "2e", 0.1962, 0.25, 0.3778], ["Se", "2e", 0.246, 0.25, 0.8729]], "relaxed_in": "r²SCAN+rVV10", "starting_structure": "a calculated one from the Open Quantum Materials Database"}, "ground_state": {"method": "r²SCAN+rVV10", "program": "dft", "energy_above_hull_meV_per_atom": 41, "magnetic_order": "none"}, "notes_on_the_results": {"notes": ["Without the coupling, neither edge is a threefold level that lies clear of the other bands, so no split-off energy is given.", "The remaining notes are on the crystal's structure and ground state.", "Another structure of this formula, one from Alexandria in space group Cm, lies 23 meV per atom below the crystal.", "At its size, the gap in r²SCAN+rVV10 is typically 20 to 40% too narrow, by our tests, and can be under half the real one."]}, "run_times": {"this_property": ["r²SCAN single point, 2 runs (8 atoms): 7 s (36 k-points) and 13 s (168 k-points) on 4 vCPUs (Intel Xeon).", "r²SCAN single point with band energies (8 atoms, 100 k-points, bands at 177 k-points): 8 s on 16 vCPUs (AMD EPYC).", "r²SCAN single point with band energies, 4 runs (8 atoms, 100 k-points): from 13 s (bands at 10 k-points) to 18 s (bands at 49 k-points) on 4 vCPUs, summing to 63 s.", "r²SCAN+SOC single point with band energies (8 atoms, 60 k-points, with a search for the band edges over many further k-points): 14 s on 16 vCPUs (AMD EPYC).", "Together these used 11 vCPU-minutes."]}}